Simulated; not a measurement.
{"formula": "CaPdZn", "space_group": "C2/m", "property": "plasma frequency and Fermi velocity", "method": {"name": "r²SCAN", "program": "The DFT code and BoltzTraP2 26.3.1", "known_error": "In our tests on 28 metals, its plasma frequencies missed the measured ones by 13% in the median and were mostly too high, most of all in the magnets Fe and FeSn, at 1.7 and 2.6 times the measured."}, "notes": ["BoltzTraP2 interpolated the bands from 3466 irreducible k-points. The sums over the Fermi surface are at 300 K, without spin–orbit coupling. The plasma frequency is Drude's, unscreened. All electrons are taken to have one mean free path λ, which isn't calculated. Correlations that make electrons heavier are left out."], "caution": "The crystal's structure or ground state is in some doubt; see the notes after the results.", "structure": {"cell": {"a": 10.302, "b": 4.376, "c": 7.09, "beta": 130.74}, "sites": [["Ca", "4i", 0.0552, 0, 0.3088], ["Pd", "4i", 0.3336, 0, 0.2747], ["Zn", "4i", 0.3333, 0, 0.9051]], "relaxed_in": "r²SCAN", "starting_structure": "a calculated one from the Alexandria database"}, "values": {"plasma_frequency_eV": 4.83, "rms_fermi_velocity_1e5_m_per_s": 6.8, "resistivity_times_mean_free_path_1e-16_ohm_m2": 15.0, "lowest_plasma_frequency_eV": 4.1, "highest_plasma_frequency_eV": 5.38, "resistivity_times_mean_free_path_along_best_axis_1e-16_ohm_m2": 12.4, "resistivity_times_mean_free_path_along_worst_axis_1e-16_ohm_m2": 20.2}, "ground_state": {"method": "r²SCAN", "program": "dft", "energy_above_hull_meV_per_atom": 43, "magnetic_order": "none"}, "notes_on_the_results": {"notes": ["The plasma frequency is 5.38 eV along b, 4.93 at 8° from a and 4.10 at 8° from the normal to the ab plane, with a root mean square of 4.83. On their own k-mesh, these sums have 0.39 states per eV and atom at the Fermi level.", "The resistivity times λ is 12.4 × 10⁻¹⁶ Ω m² along b, 14.3 at 18° from a and 20.2 at 18° from the normal to the ab plane, with a harmonic mean of 15.0.", "The remaining notes are on the crystal's structure and ground state.", "The crystal lies 43 meV per atom above another structure of this formula, one from the Materials Project in space group Pnma."]}, "run_times": {"this_property": ["r²SCAN single point with band energies (6 atoms, 384 k-points, bands at 176 k-points): 35 s on 4 vCPUs (Intel Xeon).", "r²SCAN single point with band energies, 7 runs (6 atoms, 384 k-points): from 11 s (bands at 320 k-points) to 28 s (bands at 1,733 k-points) on 16 vCPUs (Intel Xeon), summing to 2.0 min.", "BoltzTraP2, band interpolation and Boltzmann transport, 3 runs (6 atoms, 4 bands): from 6 s (452 irreducible k-points) to 9 s (1,217 irreducible k-points) on 4 vCPUs (AMD EPYC), summing to 22 s.", "BoltzTraP2, band interpolation and Boltzmann transport (6 atoms, 4 bands, 3,466 irreducible k-points): 25 s on 32 vCPUs (AMD EPYC).", "Together these used 50 vCPU-minutes."]}}